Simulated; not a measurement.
{"formula": "Lu5NiPb3", "space_group": "P6_3/mcm", "property": "optical response and colour of a metal", "method": {"name": "r²SCAN", "program": "dft", "known_error": "In our tests on 21 metals, its reflectance near 633 nm missed the measured one by 4 percentage points in the median, but by 19 to 28 in copper, TiN and AuAl₂, and in an earlier test by 38 in VN."}, "notes": ["The spectrum is that of independent particles, without local fields or spin–orbit coupling. The free electrons' damping isn't calculated, but taken as 0.1 eV. The transitions between bands are smeared by 0.1 eV, and their lifetimes, which would smooth peaks and dips, are left out.", "A reflectance is a flat surface's at normal incidence, and the colour is that of its mirror reflection in daylight. They and ε are means over polarisations. The film is free-standing and has that mean ε, and the sunlight is AM1.5G. The sphere is far smaller than the wavelength, and a value for a range is a mean over photon energy. The dip is the lowest clear local minimum from 390 to 750 nm, and its place is only rough.", "The lowest plasmon is taken as the first energy at which ε₁ rises through zero with an ε₂ under 2, or under 5 if that zero is sharp. The strongest peak of energy loss can lie far higher. Over 8 eV ε₁ often grazes zero, so the plasmon can be many eV wide, and another zero could have counted. Its energy hasn't been tested against measurement."], "values": {"unscreened_plasma_energy_of_free_electrons_eV": 2.62, "least_unscreened_plasma_energy_over_polarisations_eV": 2.12, "polarisation_of_plasmon_and_onset": "along c", "lowest_plasmon_eV": 13.49, "interband_onset_eV": null, "reflectance_percent": {"450 nm": 53, "550 nm": 47, "633 nm": 52, "650 nm": 52}, "permittivity_at_633_nm": {"ε1": 2.0, "ε2": 19}, "dip_in_reflectance": {"wavelength_nm": 540, "reflectance_percent": 47}, "interband_ε2": {"0.5 eV": 57, "0.75 eV": 41, "1 eV": 26, "1.25 eV": 22, "1.5 eV": 20, "2 eV": 19, "3 eV": 14, "5 eV": 8.3}, "colour_CIELAB": {"L*": 76, "a*": 4, "b*": -3, "C*": 5}, "sunlight_absorbed_by_an_opaque_piece_percent": 46, "daylight_through_a_10_nm_film_percent": 26, "width_of_hyperbolic_range_eV": 0.0, "absorption_of_a_small_sphere_in_water_um2_per_um3": {"400 to 700 nm": 15, "700 to 1350 nm": 6.2}, "mean_interband_ε2_from_800_to_2500_nm": 31}, "structure": {"cell": {"a": 8.919, "c": 6.533}, "sites": [["Lu", "4d", "1/3", "2/3", 0], ["Lu", "6g", 0.2364, 0, 0.25], ["Ni", "2b", 0, 0, 0], ["Pb", "6g", 0.6001, 0, 0.25]], "relaxed_in": "r²SCAN", "starting_structure": "a calculated one from the Materials Project"}, "ground_state": {"method": "r²SCAN", "program": "dft", "energy_above_hull_meV_per_atom": 12, "magnetic_order": "none"}, "notes_on_the_results": {"notes": ["The free electrons' plasma energy is 2.62 eV (2.1 across c and 3.4 along c). The plasmon is given for light polarised along c, where the crystal conducts best. That polarisation's ε₁ first rises through zero at 1.00 eV, but with an ε₂ of 21 that is too damped to count as a plasmon. The lowest zero that is sharp, or has little loss, is the plasmon at 13.49 eV.", "For light polarised along c, the ε₂ of the transitions between bands is already over 1 at 0.3 eV, the lowest energy that is looked at, so no onset is given. A clear window, in which it stays under 1 just above the plasmon, is looked for only where the plasmon lies under 5 eV.", "At 633 nm, by axis, ε is 5.2 + 20i across c and −4.5 + 18i along c. Depending on the polarisation, it reflects 50% across c and 57% along c, a contrast of 8 points by the unrounded values.", "The absorption of a small sphere of it in water has no strong, clear peak between 0.5 and 5 eV, but rises to 62 μm² per μm³ by 5 eV. The sphere's plasmon needs ε₁ near −3.5 and a small ε₂.", "From 1.74 eV to 2.18 eV, ε₁ is negative for one polarisation and positive for another, and that is the widest of several such stretches. But to count as hyperbolic it has to be larger in size than ε₂ in both, and no such range is 0.05 eV wide. Within that stretch it comes nearest at 1.92 eV, where ε is 5.9 + 19i across c and −5.1 + 19i along c."]}, "run_times": {"this_property": ["r²SCAN single point with independent-particle optics (18 atoms, 175 k-points, 371 bands, k·p interpolation between the k-points): 5.3 min on 4 vCPUs (AMD EPYC)."]}}